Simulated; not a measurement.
{"formula": "K2MnGeCl6", "space_group": "P-1", "property": "magnetic ground state among collinear orders", "method": {"name": "r²SCAN+U+rVV10 (U = 1.7 eV on Mn)", "program": "dft", "known_error": "On oxides and halides with a U in our tests, it told rightly whether a magnet has a net moment or is an antiferromagnet in 158 of 184, missed measured ordered moments by 0.3 μB on average, and gave an order to 10 of 11 that really have none. Its competing phases and elements may have used any of our builds. Put on one zero, their energies agreed within 0.13 meV per atom in nine of ten, but about one magnetic run in fifty ended in another state."}, "notes": ["The moments are spins alone, and a site's is that within a sphere whose radius is about 0.4 of its atom's shortest bond.", "In our tests on five chlorides and bromides, the gap in r²SCAN with a U was up to 1.5 eV too narrow."], "caution": "Some of these results are doubtful; see the notes after them.", "structure": {"cell": {"a": 7.046, "b": 7.045, "c": 7.17, "alpha": 119.41, "beta": 119.09, "gamma": 90.12}, "sites": [["K", "2i", 0.2413, 0.7577, 0.4995], ["Mn", "1a", 0, 0, 0], ["Ge", "1e", 0.5, 0.5, 0], ["Cl", "2i", 0.1799, 0.6922, 0.9973], ["Cl", "2i", 0.2269, 0.2264, 0.4907], ["Cl", "2i", 0.3214, 0.1965, 0.0304]], "relaxed_in": "r²SCAN+U+rVV10 (U = 1.7 eV on Mn)", "starting_structure": "a calculated one from the Alexandria database"}, "values": {"magnetic_order": "antiferromagnetic", "kind_of_order_is_decided_in_this_method": true, "net_moment_μB_per_formula_unit": 0.0, "site_moments_μB": {"Mn": [4.45, -4.45]}, "list_of_orders": [{"order": "the ground state's order (spins opposed in half of the Mn–Mn pairs at 7.05 Å, none at 7.17 Å and all at 7.20 Å)", "energy_meV_per_magnetic_atom": -9.4}, {"order": "spins opposed in half of the Mn–Mn pairs at 7.05 Å, half at 7.17 Å and half at 7.20 Å", "energy_meV_per_magnetic_atom": -9.4}, {"order": "spins opposed in half of the Mn–Mn pairs at 7.05 Å, all at 7.17 Å and none at 7.20 Å", "energy_meV_per_magnetic_atom": -9.3}, {"order": "spins opposed in all of the Mn–Mn pairs at 7.05 Å, half at 7.17 Å and half at 7.20 Å", "energy_meV_per_magnetic_atom": -1.1}, {"order": "parallel spins", "energy_meV_per_magnetic_atom": 0}]}, "ground_state": {"method": "r²SCAN+U+rVV10", "program": "dft", "energy_above_hull_meV_per_atom": 43}, "notes_on_the_results": {"notes": ["By their coarse meshes of k-points, the list's energies can be several meV off.", "Spins are opposed in half of the Mn–Mn pairs at 7.05 Å and in none at 7.17 Å. The spins form alternating (100) layers, 5.8 Å apart. With its spins parallel, the net moment is 5.00 μB per formula unit, which counts the spin outside the spheres too.", "This is the lowest state found from eight collinear starts. The list's distances and energies, per Mn, are from rougher runs with fewer k-points, on the structure relaxed from parallel spins. With the full k-points, and relaxed only where that promised a gain, this state lies 5.4 meV per Mn below parallel spins. Relaxing this order promised next to no gain, so its structure is the one to which the parallel start relaxed. The list leaves out further states, from −0.9 up."]}}